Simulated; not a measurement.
{"formula": "BaY2Cl8", "space_group": "C2/c", "property": "relaxed structure and formation energy", "method": {"name": "r²SCAN+rVV10", "program": "dft"}, "notes": ["A learned potential took the relaxation's first steps, and DFT finished it. No distortion of lower symmetry was looked for, except any that an order of spins or orbitals brings, so the crystal may be unstable against one.", "The hull is built from a list of measured and predicted phases of these elements, in the same method. Most of those were relaxed by a learned potential and then loosely by DFT, which in a few left the potential's cell as it was.", "In our tests the cohesive energies of 22 transition metals missed by 0.4 eV per atom on average, and a compound carries its elements' errors in proportion.", "A label such as Cl1 counts that element's sites, in the structure's order.", "The formation energy is relative to bcc Ba, hcp Y (ferromagnetic in r²SCAN+rVV10, unlike the real metal; the moments lower that metal by about 40 meV per Y atom) and Cl₂ molecules.", "The gap of a halide in r²SCAN+rVV10 is typically 25 to 35% too narrow, by our tests."], "caution": "Some of these results are doubtful; see the notes after them.", "structure": {"cell": {"a": 15.446, "b": 8.102, "c": 10.991, "beta": 121.37}, "sites": [["Ba", "4e", 0, 0.0619, 0.25], ["Y", "8f", 0.2771, 0.2188, 0.8291], ["Cl", "8f", 0.1346, 0.0356, 0.5926], ["Cl", "8f", 0.0578, 0.3673, 0.1487], ["Cl", "8f", 0.1254, 0.2738, 0.8756], ["Cl", "8f", 0.2321, 0.4007, 0.5964]], "relaxed_in": "r²SCAN+rVV10", "before_relaxation": {"source": "a calculated one from the Alexandria database", "space_group": "C2/c", "cell": {"a": 17.285, "b": 9.792, "c": 10.4, "beta": 118.09}, "sites": [["Ba", "4e", 0, 0.0271, 0.25], ["Y", "8f", 0.2483, 0.2166, 0.7871], ["Cl", "8f", 0.0982, 0.1129, 0.5874], ["Cl", "8f", 0.1292, 0.2576, 0.2837], ["Cl", "8f", 0.1465, 0.2082, 0.9334], ["Cl", "8f", 0.1922, 0.4582, 0.6604]]}}, "values": {"formation_energy_eV_per_atom": -2.772, "energy_above_hull_meV_per_atom": 32, "cohesive_energy_eV_per_atom": 4.72, "band_gap_eV": 5.05, "gap_is_direct": false, "least_direct_gap_eV": 5.09, "density_g_per_cm3": 3.39, "volume_Å3_per_atom": 26.69, "magnetic_order": "none", "dimensions_of_bonding": 3, "is_polar": false, "nearest_neighbours_Å": {"Y–Cl": 2.53, "Ba–Cl": 3.03}, "neighbours": {"Ba": "10 Cl at 3.03 to 3.58 Å", "Y": "7 Cl at 2.53 to 2.82 Å [distorted YCl₇ pentagonal bipyramid]", "Cl1": "2 Y at 2.80 and 2.82 Å (100° apart) and 2 Ba at 3.22 and 3.42 Å", "Cl2": "1 Y at 2.53 Å and 1 Ba at 3.03 Å", "Cl3": "2 Y at 2.68 and 2.78 Å (103° apart) and 1 Ba at 3.20 Å", "Cl4": "2 Y at 2.71 and 2.73 Å (105° apart) and 1 Ba at 3.58 Å"}, "lowest_mixture_of_other_formulas": [{"formula": "BaYCl5", "space_group": "C2/c", "share_of_atoms": 0.636, "formation_energy_eV_per_atom": -2.86, "structure_is_from": "the Materials Project"}, {"formula": "YCl3", "space_group": "Cmcm", "share_of_atoms": 0.364, "formation_energy_eV_per_atom": -2.705, "structure_is_from": "our own calculations"}], "energy_above_that_mixture_meV_per_atom": 32}, "notes_on_the_results": {"notes": ["The crystal's relaxation moved far from the starting structure.", "Through its 10 Cl, Ba shares faces with 4 Y, edges with 2 Ba and 2 Y, and corners with 2 Y. Through its 7 Cl, Y shares faces with 2 Ba, edges with 1 Ba and 3 Y, and a corner with 1 Ba.", "The YCl₃ in the mixture lies 29 meV per atom below a measured form, which is in space group C2/m (COD 1528118).", "No moments survive from a start with parallel spins.", "The band gap is indirect, from the zone-boundary point k = (1, 0, 0) to a point near k = (0, 0.09, 0). The least direct gap lies at a point near k = (0.92, 0, −0.67). Here k is in the reciprocal axes of the conventional cell."], "on_the_method": {"known_error": "On compounds with a large volume per atom in our tests, it missed measured formation enthalpies by 0.06 eV per atom and volumes by 1.7% on average. Its competing phases and elements may have used any of our builds. Put on one zero, their energies agreed within 0.13 meV per atom in nine of ten, but about one magnetic run in fifty ended in another state."}}, "run_times": {"relaxation_and_ground_state": ["The learned potential PET-MAD, first guess at the structure, which DFT may not use (22 atoms): 22 s on 4 vCPUs (Intel Xeon).", "r²SCAN+rVV10 single point, 2 runs (22 atoms): 14 s (72 k-points) and 21 s (16 k-points, spin-polarised) on 16 vCPUs (Intel Xeon).", "r²SCAN+rVV10 relaxation, 2 runs (22 atoms): 10 s (18 k-points, 2 steps) and 57 s (16 k-points, 15 steps) on 16 vCPUs (Intel Xeon).", "r²SCAN+rVV10 single point with band energies, 3 runs (22 atoms, 18 k-points): from 13 s (bands at 17 k-points) to 30 s (bands at 60 k-points) on 16 vCPUs (Intel Xeon), summing to 64 s.", "Together these used 46 vCPU-minutes."]}}